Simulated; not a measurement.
{"series": "on hydroxylated monoclinic HfO₂(-111), with 2.3 terminal OH and 2.3 bridging OH per nm²: first MCl₅ binds at O–H and loses Cl as HCl; and in this step H₂O replaces the grafted group's Cl with OH, releasing HCl", "what_changes": "the central atom M", "about": "These values are gathered from the members' own records, and the series may have further members that aren't given here. A pair of members is compared in the methods that have both. The methods disagree on it if two put it in opposite orders, each by more than any stated margin, and it's otherwise too close to tell if one is within that margin. Signs are counted likewise. A percentage is null where the mean size is within the margin. Agreement between methods doesn't show that they're right.", "quantities": [{"quantity": "the barrier from the lowest earlier minimum on the surface to the saddle, in eV"}, {"quantity": "the largest rise on the whole way from the reactants to the products, any desorption included, in eV"}, {"quantity": "the saddle's energy from the gas, in eV"}, {"quantity": "the adsorption energy, in eV", "methods_and_checks": ["Plane-wave PAW DFT on slabs in the DFT code, with no zero-point terms. A learned potential proposed the structures, r²SCAN+rVV10 converged them, and any other method is a single point on those. This sort of step missed our check against measurements. Against 4 measured apparent activation energies, of silanes with silica's OH and of water with Al–CH₃, with zero-point terms added, r²SCAN+rVV10 was off by 0.27 eV on average (31% of their mean size), and too low in 2. On the same structures the error was 0.26 eV (30%) in HSE06-D3(BJ), 0.28 eV (33%) in rev-vdW-DF2, 0.48 eV (56%) in RPBE. Of 5 differences over 0.3 eV between those cases, r²SCAN+rVV10 had the right sign in 3, and was off by 0.45 eV (55%) on average. One reference was measured in supercritical CO₂, and one is our slope through two measured rates. No barrier of a metal precursor, or on a nitride, was checked. As a rough test of energies, one molecule's ligand exchanges in r²SCAN+rVV10 released this share of a whole cycle's measured heat, which includes the film's condensation: 72% for Al₂O₃. RPBE has no dispersion term, so can put a state that dispersion binds, as it does a large adsorbed molecule, far too high. The methods' agreement is therefore also counted without it."], "members": [{"member": "Mo", "note": "Its own record lists a doubt. In its adsorbed state a bond of the surface's own has already changed.", "r²SCAN+rVV10": -1.43, "HSE06-D3(BJ)": -1.39, "rev-vdW-DF2": -1.27, "RPBE": -0.83, "ωB97M-V": -1.32}, {"member": "W", "note": "Its own record lists a doubt.", "r²SCAN+rVV10": -1.48, "HSE06-D3(BJ)": -1.4, "rev-vdW-DF2": -1.27, "RPBE": -0.75, "ωB97M-V": -1.41}], "agreement": {"margin": 0.03, "all methods but RPBE": {"on_each_member's_sign": {"agree": 2, "disagree": 0}, "on_each_pair's_order": {"agree": 0, "disagree": 0, "too_close_to_tell": 1}}, "all methods": {"on_each_member's_sign": {"agree": 2, "disagree": 0}, "on_each_pair's_order": {"agree": 0, "disagree": 1}}, "HSE06-D3(BJ) against r²SCAN+rVV10": {"on_each_member's_sign": {"agree": 2, "disagree": 0}, "on_each_pair's_order": {"agree": 0, "disagree": 0, "too_close_to_tell": 1}, "mean_difference": 0.06, "mean_absolute_difference_as_percent_of_the_mean_size": 4.1, "mean_absolute_difference_in_changes_between_members_as_percent_of_their_mean_size": 80.0}, "rev-vdW-DF2 against r²SCAN+rVV10": {"on_each_member's_sign": {"agree": 2, "disagree": 0}, "on_each_pair's_order": {"agree": 0, "disagree": 0, "too_close_to_tell": 1}, "mean_difference": 0.185, "mean_absolute_difference_as_percent_of_the_mean_size": 12.7, "mean_absolute_difference_in_changes_between_members_as_percent_of_their_mean_size": 100.0}, "ωB97M-V against r²SCAN+rVV10": {"on_each_member's_sign": {"agree": 2, "disagree": 0}, "on_each_pair's_order": {"agree": 1, "disagree": 0}, "mean_difference": 0.09, "mean_absolute_difference_as_percent_of_the_mean_size": 6.2, "mean_absolute_difference_in_changes_between_members_as_percent_of_their_mean_size": 80.0}, "RPBE against r²SCAN+rVV10": {"on_each_member's_sign": {"agree": 2, "disagree": 0}, "on_each_pair's_order": {"agree": 0, "disagree": 1}, "mean_difference": 0.665, "mean_absolute_difference_as_percent_of_the_mean_size": 45.7, "mean_absolute_difference_in_changes_between_members_as_percent_of_their_mean_size": 260.0}}}, {"quantity": "the reaction energy, in eV", "methods_and_checks": ["Plane-wave PAW DFT on slabs in the DFT code, with no zero-point terms. A learned potential proposed the structures, r²SCAN+rVV10 converged them, and any other method is a single point on those. This sort of step missed our check against measurements. Against 4 measured apparent activation energies, of silanes with silica's OH and of water with Al–CH₃, with zero-point terms added, r²SCAN+rVV10 was off by 0.27 eV on average (31% of their mean size), and too low in 2. On the same structures the error was 0.26 eV (30%) in HSE06-D3(BJ), 0.28 eV (33%) in rev-vdW-DF2, 0.48 eV (56%) in RPBE. Of 5 differences over 0.3 eV between those cases, r²SCAN+rVV10 had the right sign in 3, and was off by 0.45 eV (55%) on average. One reference was measured in supercritical CO₂, and one is our slope through two measured rates. No barrier of a metal precursor, or on a nitride, was checked. As a rough test of energies, one molecule's ligand exchanges in r²SCAN+rVV10 released this share of a whole cycle's measured heat, which includes the film's condensation: 72% for Al₂O₃. RPBE has no dispersion term, so can put a state that dispersion binds, as it does a large adsorbed molecule, far too high. The methods' agreement is therefore also counted without it."], "members": [{"member": "Mo", "note": "Its own record lists a doubt.", "r²SCAN+rVV10": -0.14, "HSE06-D3(BJ)": 0.0, "rev-vdW-DF2": -0.1, "RPBE": -0.08, "ωB97M-V": -0.13}, {"member": "W", "note": "Its own record lists a doubt.", "r²SCAN+rVV10": -0.18, "HSE06-D3(BJ)": -0.04, "rev-vdW-DF2": -0.14, "RPBE": -0.1, "ωB97M-V": -0.18}], "agreement": {"margin": 0.03, "all methods but RPBE": {"on_each_member's_sign": {"agree": 1, "disagree": 0, "too_close_to_tell": 1}, "on_each_pair's_order": {"agree": 1, "disagree": 0}}, "all methods": {"on_each_member's_sign": {"agree": 1, "disagree": 0, "too_close_to_tell": 1}, "on_each_pair's_order": {"agree": 0, "disagree": 0, "too_close_to_tell": 1}}, "HSE06-D3(BJ) against r²SCAN+rVV10": {"on_each_member's_sign": {"agree": 1, "disagree": 0, "too_close_to_tell": 1}, "on_each_pair's_order": {"agree": 1, "disagree": 0}, "mean_difference": 0.14, "mean_absolute_difference_as_percent_of_the_mean_size": 87.5, "mean_absolute_difference_in_changes_between_members_as_percent_of_their_mean_size": 0.0}, "rev-vdW-DF2 against r²SCAN+rVV10": {"on_each_member's_sign": {"agree": 2, "disagree": 0}, "on_each_pair's_order": {"agree": 1, "disagree": 0}, "mean_difference": 0.04, "mean_absolute_difference_as_percent_of_the_mean_size": 25.0, "mean_absolute_difference_in_changes_between_members_as_percent_of_their_mean_size": 0.0}, "ωB97M-V against r²SCAN+rVV10": {"on_each_member's_sign": {"agree": 2, "disagree": 0}, "on_each_pair's_order": {"agree": 1, "disagree": 0}, "mean_difference": 0.005, "mean_absolute_difference_as_percent_of_the_mean_size": 3.1, "mean_absolute_difference_in_changes_between_members_as_percent_of_their_mean_size": 25.0}, "RPBE against r²SCAN+rVV10": {"on_each_member's_sign": {"agree": 2, "disagree": 0}, "on_each_pair's_order": {"agree": 0, "disagree": 0, "too_close_to_tell": 1}, "mean_difference": 0.07, "mean_absolute_difference_as_percent_of_the_mean_size": 43.8, "mean_absolute_difference_in_changes_between_members_as_percent_of_their_mean_size": 50.0}}}]}